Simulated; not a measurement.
{"formula": "Rb2SiCl6", "space_group": "Fm-3m", "property": "effective masses", "method": {"name": "r²SCAN+rVV10 without spin–orbit coupling or phonons, as the bare bands' conductivity masses, averaged over each edge's carriers at 300 K", "program": "The DFT code and BoltzTraP2 26.3.1", "known_error": "In our tests against HSE06 with spin–orbit coupling, r²SCAN's mean masses were 8% off for the electrons of 12 semiconductors and 13% off for the holes of nine, which were mostly too light."}, "notes": ["The distance to the next band is the least at one k-point, among the states within 0.1 eV of the edge.", "Spin–orbit coupling splits a degenerate valence top, and in our tests on nine cubic crystals made the holes' density-of-states mass 1.8 times lighter.", "The remaining notes are on the crystal's structure and ground state.", "The gap of a halide in r²SCAN+rVV10 is typically 25 to 35% too narrow, by our tests."], "values": {"electron_mass_mₑ": 0.57, "electron_density_of_states_mass_mₑ": 0.55, "effective_density_of_conduction_states_at_300_K_per_cm3": 1e+19, "conduction_bottom_at": "Γ", "distance_to_the_next_conduction_band_eV": 3.14, "hole_mass_mₑ": 2.1, "hole_density_of_states_mass_mₑ": 7.6, "effective_density_of_valence_states_at_300_K_per_cm3": 5.3e+20, "valence_top_at": "Γ", "distance_to_the_next_valence_band_eV": 0.0}, "structure": {"cell": {"a": 9.732}, "sites": [["Rb", "8c", 0.25, 0.25, 0.25], ["Si", "4a", 0, 0, 0], ["Cl", "24e", 0.2287, 0, 0]], "relaxed_in": "r²SCAN+rVV10", "starting_structure": "a calculated one, made by putting other elements into a structure from the Materials Project or the Crystallography Open Database and relaxing it with the learned potential PET-OMat"}, "ground_state": {"method": "r²SCAN+rVV10", "program": "dft", "energy_above_hull_meV_per_atom": 0, "magnetic_order": "none"}, "notes_on_the_results": {"notes": ["Three bands meet at the valence top, to within 5 meV."]}, "run_times": {"this_property": ["r²SCAN+rVV10 single point with band energies (9 atoms, 4×4×4 k-mesh, bands at 16 k-points): 7 s on 4 vCPUs (AMD EPYC).", "r²SCAN+rVV10 single point with band energies, 4 runs (9 atoms, 4×4×4 k-mesh): from 6 s (bands at 84 k-points) to 9 s (bands at 320 k-points) on 16 vCPUs, summing to 28 s.", "BoltzTraP2, band interpolation and Boltzmann transport (9 atoms, 4 bands, 211 irreducible k-points): 5 s on 4 vCPUs (Intel Xeon).", "Together these used 8.3 vCPU-minutes."]}}